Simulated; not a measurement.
{"formula": "SiB6", "space_group": "Pm-3m", "property": "the elastic constants, and the bulk, shear and Young's moduli", "method": {"name": "small strains, starting from the crystal as relaxed in PBE+D3", "program": "our DFT code", "run_in": "PBE+D3", "as_run": ["Our DFT code strained the relaxed crystal, in PBE+D3."], "by_quantity": ["elastic constant C₁₁, elastic constant C₁₂, elastic constant C₁₃, elastic constant C₃₃, elastic constant C₄₄, elastic constant C₆₆: PBE+D3; from a calculation that gave no moduli"], "in_general": "The cell is strained slightly along each independent direction, its atoms are relaxed, and the elastic constants are read from the stresses, in the ground state's own method and magnetic order. The moduli are Hill's means for a dense polycrystal at 0 K. They say how a perfect crystal gives at first, and nothing of when it yields or breaks. Our DFT code, VASP or ABINIT gives the forces and stresses, and our own scripts fit the constants to them. Outside our DFT code they also relax the atoms, and they correct VASP's stress for its cutoff."}, "notes": ["Our DFT code strained the relaxed crystal, in PBE+D3."], "caution": "Some of these results are doubtful; see the notes after them.", "structure": {"cell": {"a": 4.101}, "sites": [["Si", "1a", 0, 0, 0], ["B", "6f", 0.1999, 0.5, 0.5]], "relaxed_in": "PBE+D3", "starting_structure": "a calculated one from the Materials Project"}, "values": {"bulk_modulus_in_GPa": null, "shear_modulus_in_GPa": null, "Young's_modulus_in_GPa": null}, "notes_on_the_results": {"notes": ["Elastic constants in GPa (atoms relaxed under strains of about 1%): C₁₁ = 428, C₁₂ = 26.5, C₄₄ = −12.3.", "The crystal is mechanically unstable, and has no moduli: the strain ε₆ lowers its energy."], "on_the_method": {"caveats": ["The crystal is mechanically unstable, and has no moduli: the strain ε₆ lowers its energy.", "D3's coefficients change steeply with this crystal's size, which may have given it a false cell, energy, modulus or magnetic order.", "This cubic structure comes from an early report, and calculations find it mechanically unstable. Real SiB₆ is a far larger, disordered orthorhombic crystal."]}}, "run_times": {"this_calculation": ["Our DFT code, PBE+D3 relaxation in a fixed cell for the elastic constants, 2 runs (7 atoms, 17×17×17 k-mesh): 8 s (5 steps) and 12 s (4 steps) on 16 vCPUs."]}}